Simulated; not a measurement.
{"formula": "YPdGa2", "space_group": "Cmcm", "property": "relaxed structure and formation energy", "method": {"name": "r²SCAN", "program": "dft", "known_error": "On alloys and other crystals with few anions or none in our tests, it missed measured formation enthalpies by 0.05 eV per atom and volumes by 1.5% on average."}, "notes": ["A learned potential took the relaxation's first steps, and DFT finished it. No distortion of lower symmetry was looked for, except any that an order of spins or orbitals brings, so the crystal may be unstable against one.", "The hull is built from a list of measured and predicted phases of these elements, in the same method. Most of those were relaxed by a learned potential and then loosely by DFT, which in a few left the potential's cell as it was.", "In our tests the cohesive energies of 22 transition metals missed by 0.4 eV per atom on average, and a compound carries its elements' errors in proportion.", "The states at the Fermi level are averaged over about 0.1 eV.", "Our list of phases has no other structure of this formula, so none was compared."], "structure": {"cell": {"a": 4.407, "b": 10.122, "c": 6.573}, "sites": [["Y", "4c", 0, 0.0885, 0.25], ["Pd", "4c", 0, 0.7988, 0.25], ["Ga", "8f", 0, 0.3725, 0.0549]], "relaxed_in": "r²SCAN", "before_relaxation": {"source": "a calculated one from the Materials Project", "space_group": "Cmcm", "cell": {"a": 4.411, "b": 10.123, "c": 6.561}, "sites": [["Y", "4c", 0, 0.0885, 0.25], ["Pd", "4c", 0, 0.7988, 0.25], ["Ga", "8f", 0, 0.3726, 0.0552]]}}, "values": {"formation_energy_eV_per_atom": -0.857, "energy_above_hull_meV_per_atom": 0, "cohesive_energy_eV_per_atom": 4.33, "band_gap_eV": 0.0, "states_at_fermi_level_per_eV_per_atom": 0.38, "unenhanced_sommerfeld_coefficient_mJ_per_K2_per_mol_of_atoms": 0.89, "density_g_per_cm3": 7.58, "volume_Å3_per_atom": 18.33, "magnetic_order": "none", "dimensions_of_bonding": 3, "is_polar": false, "nearest_neighbours_Å": {"Ga–Ga": 2.57, "Pd–Ga": 2.65, "Y–Pd": 2.93}, "neighbours": {"Y": "3 Pd (1 at 2.93 and 2 at 3.06 Å) and 10 Ga (4 at 3.00, 2 at 3.15 and 4 at 3.36 Å)", "Pd": "6 Ga (2 at 2.65 and 4 at 2.66 Å) and 3 Y (1 at 2.93 and 2 at 3.06 Å)", "Ga": "2 Ga at 2.57 and 2.68 Å, 3 Pd (1 at 2.65 and 2 at 2.66 Å) and 5 Y (2 at 3.00, 1 at 3.15 and 2 at 3.36 Å)"}, "shortest_distances_of_other_pairs_Å": {"Y–Y": 3.74}, "lowest_mixture_of_other_formulas": [{"formula": "Y2Pd3Ga5", "space_group": "Ibam", "share_of_atoms": 0.625, "formation_energy_eV_per_atom": -0.82, "structure_is_from": "Alexandria"}, {"formula": "YGa2", "space_group": "P6/mmm", "share_of_atoms": 0.188, "formation_energy_eV_per_atom": -0.773, "structure_is_from": "the Materials Project"}, {"formula": "YPdGa", "space_group": "Pnma", "share_of_atoms": 0.188, "formation_energy_eV_per_atom": -0.944, "structure_is_from": "the Materials Project"}], "energy_above_that_mixture_meV_per_atom": -22}, "notes_on_the_results": {"notes": ["The formation energy is relative to hcp Y (ferromagnetic in r²SCAN, unlike the real metal; the moments lower it by about 40 meV per atom), fcc Pd (ferromagnetic in r²SCAN, unlike the real metal; the moments lower it by about 10 meV per atom) and α-Ga.", "The relaxed crystal is itself among the listed phases, one from the Materials Project, and the Materials Project or the COD lists a sample in its space group.", "No lower state came from starting with parallel or opposed spins."]}, "run_times": {"relaxation_and_ground_state": ["r²SCAN single point, 8 runs (8 atoms): from 5 s (240 k-points, light settings) to 36 s (240 k-points, spin-polarised, light settings) on 4 vCPUs (AMD EPYC), summing to 2.1 min.", "r²SCAN single point, 4 runs (16 atoms, spin-polarised, light settings): from 21 s (120 k-points) to 30 s (160 k-points) on 16 vCPUs, summing to 96 s.", "r²SCAN relaxation (8 atoms, 300 k-points, 5 steps): 21 s on 16 vCPUs (AMD EPYC).", "r²SCAN single point with band energies (8 atoms, 288 k-points, bands at 262 k-points): 9 s on 16 vCPUs (AMD EPYC).", "Together these used 42 vCPU-minutes."]}}